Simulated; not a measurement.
{"formula": "Y5Ge1.5In1.5", "space_group": "P6_3/mcm", "property": "random alloy", "of": {"alloy": "Y5(Ge1-xInx)3", "x": 0.5}, "method": {"name": "r²SCAN on a special quasirandom cell of 64 atoms, at 0 K and without the entropy of mixing", "program": "The DFT code, and icet 4.0 for the arrangement", "known_error": "We have no test on such alloys, and in our tests on eight alloys of two metals, the mixing energy missed the measured or fitted one by 17 meV per atom on average, and by 48 in Cu–Au."}, "notes": ["Neither end member was found to have moments, and the cell was calculated without spin."], "structure": {"cell": {"a": 8.737, "c": 6.608}, "sites": [["Y", "4d", "1/3", "2/3", 0], ["Y", "6g", 0.2405, 0, 0.25], [{"Ge": 0.5, "In": 0.5}, "6g", 0.602, 0, 0.25]], "relaxed_in": "r²SCAN", "starting_structure": "one between the relaxed Y5Ge3 and Y5In3, both begun in the structure of Y5Ge3, which is a calculated one from the Materials Project"}, "values": {"mixing_energy_meV_per_atom": 10.5, "interaction_parameter_eV_per_shared_site": 0.112, "formation_energy_eV_per_atom": -0.72, "density_g_per_cm3": 5.52, "volume_Å3_per_atom": 27.3, "volume_above_vegards_law_percent": 0.2}, "ground_state": {"method": "r²SCAN", "program": "dft", "energy_above_hull_meV_per_atom": 21}, "notes_on_the_results": {"notes": ["By a learned potential, Y5In3 would distort in this structure and gain 14 meV per atom. Its energy and volume leave that out, while the alloy's cell was free to distort, so the mixing energy may be too low, and the departure from Vegard's law may be the distortion's.", "Among measured and predicted phases the hull is of Y5Ge3 (P6_3/mcm), Y3In2 (I4/mcm) and Y2In (P6_3/mmc), and lies 10 meV per atom below the end members in this structure, from which the mixing energy is taken.", "The mixing energy takes the end members on the cell's own k-points, and would be 10.6 meV per atom with them on their usual meshes. In our tests on small cells of metals, the k-points left errors of up to 4 meV per atom in the mixing energy.", "The structure is the supercell's average, in Y5Ge3's symmetry, and the atoms lie up to 0.32 Å from its sites. A learned potential took the relaxation's first steps, and DFT finished it.", "The formation energy is relative to hcp Y (ferromagnetic in r²SCAN, unlike the real metal; the moments lower that metal by about 40 meV per Y atom), diamond Ge and tetragonal In."]}, "run_times": {"this_property": ["r²SCAN single point, 11 runs: from 9 s (16 atoms, 150 k-points, light settings) to 6.8 min (32 atoms, 75 k-points, spin-polarised, light settings) on 4 vCPUs, summing to 13 min.", "r²SCAN relaxation (16 atoms, 150 k-points, 4 steps): 14 s on 4 vCPUs (AMD EPYC 9R45).", "r²SCAN single point with band energies (16 atoms, 150 k-points, bands at 68 k-points): 26 s on 4 vCPUs (Intel Xeon 6975P-C).", "The learned potential PET-MAD, first guess at the structure, which DFT may not use (16 atoms): 14 s on 4 vCPUs (AMD EPYC).", "r²SCAN single point, 8 runs (16 atoms): from 13 s (96 k-points, light settings) to 59 s (96 k-points, spin-polarised, light settings) on 4 vCPUs (AMD EPYC), summing to 5.9 min.", "r²SCAN single point, 11 runs: from 12 s (16 atoms, 288 k-points) to 4.6 min (64 atoms, 72 k-points) on 16 vCPUs (AMD EPYC), summing to 12 min.", "r²SCAN relaxation, 2 runs (4 steps): 12 s (16 atoms, 96 k-points) and 3.3 min (64 atoms, 32 k-points) on 16 vCPUs (AMD EPYC).", "r²SCAN single point with band energies (16 atoms, 150 k-points, bands at 68 k-points): 15 s on 16 vCPUs (AMD EPYC).", "The learned potential PET-MAD, relaxations of the shaken end members, with the choice of their supercell (64 atoms): 49 s on 4 vCPUs (AMD EPYC).", "icet and the learned potential PET-MAD, search for a special quasirandom structure, and its relaxation to start DFT from (64 atoms): 46 s on 4 vCPUs (AMD EPYC).", "r²SCAN relaxation, unconverged (64 atoms, 32 k-points, 6 steps): 8.5 min on 16 vCPUs (AMD EPYC).", "Together these used 7.8 vCPU-hours.", "Its runs, timed or not, include those on its pure end members."]}}